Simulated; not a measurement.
{"property": "how strain changes a hop's barrier", "host": "4H-SiC", "formula": "SiC", "defect": "an interstitial S", "symbol": "S_i", "method": "Plane-wave PAW DFT, in a supercell of 160 sites with one k-point away from Γ, Gaussian smearing of 0.01 eV and no symmetry, at 0 K and without vibrations, dispersion or spin–orbit coupling. The starts are the lowest form and the highest saddle of the lowest path for long-range travel that a search with elastic bands had found in r²SCAN, without strain and with an older build. r²SCAN relaxed the atoms to 0.005 eV/Å without strain, and to 0.01 at each strain of the series. The saddle, to twice those forces, came from a minimum-mode search that tested its curvature and order once but not its ends, and was mostly followed by relaxations across that mode and our own Newton steps along it. HSE06 and PBEsol each moved the atoms again, without strain. Each method has its own lattice and elastic constants, and its cutoff's middle is 450 eV in r²SCAN, 390 eV in HSE06 and 390 eV in PBEsol. Each relaxed cell was searched for lower electronic states. A strained one starts from the unstrained structure and magnetic order, so another form may come lower under strain. Dipoles come from the stress less the perfect supercell's, averaged over the defect's own symmetry.", "known_error": "This kind missed its check against measurements. The main methods missed five measured migration volumes, all small, by 93% of their mean size on average. Only one was in a host with a gap, germanium, where r²SCAN has the right sign but over twice the size. No saddle's anisotropy was checked. A migration volume can depend on the supercell's size, mostly in oxides and Ge. In r²SCAN a larger supercell changed 13 of 77 migration volumes by over 10% and 0.5 Å³, with a median of 19% among those. Ten of them were among the 32 in oxides, and two among the five in Ge.", "definitions": "Strain and stress are positive in tension. The conventional cell's a lies along x and its b in the plane of x and y, and tensors are listed as xx, yy, zz, yz, xz and xy. The elastic dipole is minus the formation energy's slope in the strain, with the atoms' chemical potentials fixed. The relaxation volume is that energy's slope in the pressure, where 1 Å³ is 6.24 meV/GPa. It's the crystal's change of volume at a fixed number of sites. An atom's listed neighbours are only its nearest, and may leave out bonds that are over about a tenth longer. The barrier is the saddle's energy over the lowest form's, which needn't lie beside it, and leaves out the defect's formation. The migration dipole is the saddle's less the mean over the lowest form's orientations, and a positive migration volume means that pressure raises the barrier. Under biaxial strain the crystal is a film on the named plane with a free face, and under uniaxial stress a bar along the named direction with free sides, both by linear elasticity. Slopes are for the printed orientation under each equivalent plane or direction. The series takes at each sign the one that lowers the energy most, as if the defect could turn, and does so for the form and the saddle separately, so it gives the easiest copy of this hop, which needn't be enough for long-range travel. The barrier's slopes hold only while a strain splits the lowest form's orientations by less than kT.", "notes": ["Another form lay within 0.15 eV of the lowest, and could fall below it under strain.", "This charge needn't be the stable one at a given Fermi level.", "Without strain, one such path runs only within one plane, or any equivalent one, and the search found none as low that spreads further."], "host_crystal": {"space_group": "P6_3mc", "a_b_c_Å": {"r²SCAN": [3.078, 3.078, 10.077], "HSE06": [3.073, 3.073, 10.056], "PBEsol": [3.078, 3.078, 10.075]}, "volume_per_atom_Å3": {"r²SCAN": 10.33, "HSE06": 10.28, "PBEsol": 10.33}, "bulk_modulus_GPa": {"r²SCAN": 227, "HSE06": 233, "PBEsol": 222}, "elastic_constants_in_r²SCAN_GPa": {"C11": 524, "C12": 108, "C13": 51, "C33": 573, "C44": 172, "C66": 208}, "band_gap_eV": {"r²SCAN": 2.61, "HSE06": 3.15, "PBEsol": 2.12}, "gap_under_pressure_meV_per_GPa": {"r²SCAN": 2.2, "HSE06": 2.4, "PBEsol": 1.1}}, "saddle": {"charge": 0, "net_spin_μB": 0, "structure_in_r²SCAN": {"point_group_within_0.1_Å": "m", "in_words": "One S lies between the sites, with 1 Si at 1.92 Å, 2 C at 1.93 to 1.94 Å and 2 Si at 2.37 Å. One Si has 2 C at 1.75 to 1.77 Å and 1 S at 1.92 Å, and lies 0.57 Å from a site of Si, which in the perfect crystal has 4 neighbours at a mean 1.89 Å. The host's other largest moves are C by 0.45 Å and C by 0.44 Å.", "nearest_atoms_Å": ["Si 0.00 0.82 0.49", "S 0.00 -0.82 -0.49", "C 0.00 2.30 -0.45", "C 0.00 0.43 2.22", "C 1.93 -0.72 -0.56", "C -1.93 -0.72 -0.56", "Si -1.62 -2.42 0.18", "Si 1.61 -2.42 0.17"]}, "Bader_charges_and_volumes_in_r²SCAN": "S -0.94 e and 14.4 Å³; Si +2.80 e and 4.9 Å³", "elastic_dipole_eV": {"r²SCAN": [32.4, 33.2, 15.8, 3.2, 0.0, 0.0], "HSE06": [32.1, 33.1, 15.7, 3.0, 0.0, 0.0], "PBEsol": [30.5, 31.3, 14.7, 2.5, 0.0, 0.0]}, "relaxation_volume_Å3": {"r²SCAN": 19.1, "HSE06": 18.5, "PBEsol": 18.4}}, "hop": {"largest_moves_between_its_ends": "Si by (-0.9, 0.0, 0.0) Å and S by (0.9, 0.0, 0.0) Å", "barrier_eV": {"r²SCAN": 1.34, "HSE06": 1.43, "PBEsol": 1.22}, "migration_dipole_eV": {"r²SCAN": [0.2, 1.0, 2.1, 3.2, 0.0, 0.0], "HSE06": [0.1, 1.1, 2.1, 3.0, 0.0, 0.0], "PBEsol": [0.4, 1.2, 2.0, 2.5, 0.0, 0.0]}, "migration_volume_Å3": {"r²SCAN": 0.8, "HSE06": 0.7, "PBEsol": 0.9}, "slopes_of_the_barrier": {"meV_per_%_of_biaxial_strain": {"(0 0 1)": {"r²SCAN": -8, "HSE06": -7, "PBEsol": -11}}, "meV_per_%_of_strain_under_uniaxial_stress": {"[1 0 0]": {"r²SCAN": 2, "HSE06": 3, "PBEsol": 1}, "[1 1 0], [0 1 0]": {"r²SCAN": -5, "HSE06": -6, "PBEsol": -7}}}, "classical_rates_with_an_assumed_prefactor_of_1e13_per_s": {"at_400_°C": {"log10_of_hops_per_s": {"r²SCAN": 3.0, "HSE06": 2.3, "PBEsol": 3.9}, "factor_at_1_GPa_of_pressure": {"r²SCAN": 0.92, "HSE06": 0.92, "PBEsol": 0.91}, "range_of_the_methods_in_decades": 1.6}, "at_1000_°C": {"log10_of_hops_per_s": {"r²SCAN": 7.7, "HSE06": 7.3, "PBEsol": 8.2}, "factor_at_1_GPa_of_pressure": {"r²SCAN": 0.96, "HSE06": 0.96, "PBEsol": 0.95}, "range_of_the_methods_in_decades": 0.8}}}, "agreement_of_the_methods": "Each of the defect's volumes and slopes has 3 methods. Of the 4 that aren't close to zero, they agree on every sign, and their range is a median 9% of the largest size.", "series_in_r²SCAN": {"hydrostatic_pressure": {"volume_change_%": [-1.5, 0.0, 1.5], "pressure_GPa": [3.51, 0.0, -3.3], "saddle": {"change_in_formation_energy_meV": [412, 0, -401], "mean_distance_from_S_to_its_1_nearest_Si_Å": [1.916, 1.921, 1.926]}, "barrier_eV": [1.352, 1.335, 1.319]}, "biaxial_strain_on_(0 0 1)": {"strain_%": [-2.0, -1.0, 0.0, 1.0, 2.0], "stress_GPa": [-13.58, -6.51, 0.0, 5.98, 11.45], "volume_change_per_unit_strain": 1.82, "saddle": {"change_in_formation_energy_meV": [1291, 637, 0, -620, -1221], "mean_distance_from_S_to_its_1_nearest_Si_Å": [1.908, 1.914, 1.921, 1.928, 1.936]}, "barrier_eV": [1.346, 1.342, 1.335, 1.326, 1.315]}, "uniaxial_stress_along_[1 0 0]_unless_another_is_named": {"strain_%": [-1.0, 0.0, 1.0], "stress_GPa": [-5.12, 0.0, 4.86], "volume_change_per_unit_strain": 0.73, "saddle": {"direction": ["[1 0 0]", null, "[1 1 0]"], "change_in_formation_energy_meV": [249, 0, -250], "mean_distance_from_S_to_its_1_nearest_Si_Å": [1.922, 1.921, 1.926]}, "barrier_eV": [1.453, 1.335, 1.432]}}, "run_times": ["r²SCAN relaxation and search for lower states of the perfect supercell, in the DFT code (160 atoms): 68 s on 8 vCPUs (AMD EPYC).", "r²SCAN relaxation and search for lower states, in the DFT code (161 atoms): 109 s on 8 vCPUs (Intel Xeon).", "r²SCAN relaxations and searches for lower states under strain of the perfect supercell, in the DFT code, 5 runs (160 atoms): 83 to 167 s each on 8 vCPUs (AMD EPYC).", "r²SCAN relaxations and searches for lower states under strain, in the DFT code (161 atoms): 854 s on 8 vCPUs (Intel Xeon).", "r²SCAN saddle search and search for lower states, in the DFT code (161 atoms): 763 s on 8 vCPUs (Intel Xeon).", "r²SCAN saddle searches and searches for lower states under strain, in the DFT code (161 atoms): 587 s on 8 vCPUs (Intel Xeon).", "HSE06 relaxation and search for lower states of the perfect supercell, in the DFT code (160 atoms): 23 s on one H100.", "HSE06 relaxation and search for lower states, in the DFT code (161 atoms): 18 s on one H200.", "HSE06 saddle search and search for lower states, in the DFT code (161 atoms): 18 s on one H200.", "PBEsol relaxation and search for lower states of the perfect supercell, in the DFT code (160 atoms): 33 s on 8 vCPUs (AMD EPYC).", "PBEsol relaxation and search for lower states, in the DFT code (161 atoms): 37 s on 8 vCPUs (AMD EPYC).", "PBEsol saddle search and search for lower states, in the DFT code (161 atoms): 34 s on 8 vCPUs (AMD EPYC)."]}